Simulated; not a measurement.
{"formula": "CuHgSCl", "space_group": "Pbam", "property": "electric field gradients and quadrupole couplings", "method": {"name": "r²SCAN+rVV10", "program": "dft", "known_error": "These runs use's own PAW data, which differ from the ground state's."}, "notes": ["The gradients are for atoms at rest. Vzz is the tensor's principal value of largest size. A coupling is the size of eQVzz/h, for the isotope's tabulated quadrupole moment Q (Stone, IAEA, INDC(NDS)-0833, 2021). A site's number counts its element's sites in the structure's order.", "Spin–orbit coupling is left out, which can move the gradients at and beside Hg. In our tests it moved some heavy elements' by next to nothing, and Bi's in Bi₂Se₃ by over half.", "The remaining notes are on the crystal's structure and ground state.", "r²SCAN binds monovalent Cu in halides too weakly against divalent Cu and the metal, by 0.3 to 0.5 eV for each Cu atom in our tests against measurement. So it makes the real CuCl, CuBr and CuI unstable, and halides with less Cu too stable.", "r²SCAN+rVV10 puts Cu's and Ag's filled d levels too high, so such a compound's gap is typically 0.6 to 1.1 eV too narrow, and can close."], "caution": "The crystal's structure or ground state is in some doubt; see the notes after the results.", "structure": {"cell": {"a": 9.847, "b": 17.855, "c": 3.989}, "sites": [["Cu", "4g", 0.0664, 0.0668, 0], ["Cu", "4g", 0.0959, 0.625, 0], ["Hg", "4h", 0.0249, 0.2327, 0.5], ["Hg", "4h", 0.2445, 0.3909, 0.5], ["S", "4h", 0.0065, 0.366, 0.5], ["S", "4h", 0.0114, 0.9001, 0.5], ["Cl", "4g", 0.2245, 0.5148, 0], ["Cl", "4g", 0.2526, 0.23, 0]], "relaxed_in": "r²SCAN+rVV10", "starting_structure": "a measured one from the Crystallography Open Database"}, "values": {"sites": {"Cu1": {"Vzz_1e21_V_per_m2": 11.1, "asymmetry": 0.03, "isotope": "63Cu", "quadrupole_coupling_size_MHz": 58.8, "highest_NQR_line_MHz": 29.4}, "Cu2": {"Vzz_1e21_V_per_m2": 1.95, "asymmetry": 0.78, "isotope": "63Cu", "quadrupole_coupling_size_MHz": 10.4, "highest_NQR_line_MHz": 5.69}, "Hg1": {"Vzz_1e21_V_per_m2": -57.7, "asymmetry": 0.07, "Vzz_axis": "along b (towards a neighbouring S)", "isotope": "201Hg", "quadrupole_coupling_size_MHz": 540, "highest_NQR_line_MHz": 270}, "Hg2": {"Vzz_1e21_V_per_m2": -58.5, "asymmetry": 0.11, "Vzz_axis": "towards a neighbouring S", "isotope": "201Hg", "quadrupole_coupling_size_MHz": 547, "highest_NQR_line_MHz": 274}, "S1": {"Vzz_1e21_V_per_m2": -10.6, "asymmetry": 0.39, "isotope": "33S", "quadrupole_coupling_size_MHz": 17.8, "highest_NQR_line_MHz": 9.12}, "S2": {"Vzz_1e21_V_per_m2": -8.35, "asymmetry": 0.25, "isotope": "33S", "quadrupole_coupling_size_MHz": 14.0, "highest_NQR_line_MHz": 7.08}, "Cl1": {"Vzz_1e21_V_per_m2": -7.62, "asymmetry": 0.08, "isotope": "35Cl", "quadrupole_coupling_size_MHz": 15.0, "highest_NQR_line_MHz": 7.53}, "Cl2": {"Vzz_1e21_V_per_m2": 4.99, "asymmetry": 0.45, "isotope": "35Cl", "quadrupole_coupling_size_MHz": 9.86, "highest_NQR_line_MHz": 5.09}}}, "ground_state": {"method": "r²SCAN+rVV10", "program": "dft", "energy_above_hull_meV_per_atom": 6, "magnetic_order": "none"}, "notes_on_the_results": {"notes": ["We haven't compared a gradient at Hg1 and Hg2 with measurement, so the known error doesn't cover it.", "The remaining notes are on the crystal's structure and ground state.", "The crystal's strongest bonds, judged by their lengths, formed layers before its relaxation, and now form a three-dimensional network."]}, "run_times": {"this_property": ["r²SCAN+rVV10 single point with electric field gradients (32 atoms, 72 k-points): 88 s on 4 vCPUs (Intel Xeon)."]}}